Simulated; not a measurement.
{"series": "C crossing amorphous Ta–Si–N with about 2.5 to 3 Ta to each Si", "what_changes": "the share of N", "about": "These values are gathered from the members' own records, and the series may have further members that aren't given here. A pair of members is compared in the methods that have both. The methods disagree on it if two put it in opposite orders, each by more than any stated margin, and it's otherwise too close to tell if one is within that margin. Signs are counted likewise. A percentage is null where the mean size is within the margin. Agreement between methods doesn't show that they're right.", "quantities": [{"quantity": "the solution energy at a cell's lowest site, from the element's gas (or diamond, or α-boron), in eV", "methods_and_checks": ["Plane-wave PAW DFT in VASP 6.6.1, as means over periodic cells of 100 to 120 atoms that learned potentials quenched. The learned potential PET-MAD-S 1.6 mapped the guest's sites and hops. r²SCAN chose among them, and relaxed the lowest site and the highest saddle. PBEsol and RPBE are single points on those structures, scaled to their own volumes of the host, and may themselves prefer others. No value includes vibrations, and the search can miss a lower site or chain. Between the cells of one glass, the activation energy of diffusion has a standard deviation of about 15%. The solution energy's is 0.06 eV for H in alloys and 0.2 eV in nitrides and carbides (of a typical 0.4 eV), 0.2 to 0.3 eV for N, O and F (about 10%), 0.3 to 0.4 eV for B, C and Cl (35 to 50%), and 0.2, 0.45 and 0.7 eV for He, S and Ar (about 20%). Br's is 0.7 eV, as large as its typical value. A smaller difference between two hosts may be chance. This sort of case hasn't been checked against measurements. For H in metallic glasses, the same calculation mostly gave barriers that were too high, by 30 to 80%, and too low a D."], "members": [{"member": "amorphous Ta₇₅Si₂₅", "note": "Its record lists doubts.", "r²SCAN": -1.79, "PBEsol": -1.72, "RPBE": -1.68}, {"member": "amorphous Ta₅₀Si₂₀N₃₀", "note": "Its record lists doubts.", "r²SCAN": -0.56, "PBEsol": -0.51, "RPBE": -0.46}, {"member": "amorphous Ta₃₆Si₁₄N₅₀", "note": "Its record lists doubts.", "r²SCAN": -0.27, "PBEsol": 0.03, "RPBE": -0.09}], "agreement": {"margin": 0.05, "all methods": {"on_each_member's_sign": {"agree": 2, "disagree": 0, "too_close_to_tell": 1}, "on_each_pair's_order": {"agree": 3, "disagree": 0}}, "PBEsol against r²SCAN": {"on_each_member's_sign": {"agree": 2, "disagree": 0, "too_close_to_tell": 1}, "on_each_pair's_order": {"agree": 3, "disagree": 0}, "mean_difference": 0.14, "mean_absolute_difference_as_percent_of_the_mean_size": 16.0, "mean_absolute_difference_in_changes_between_members_as_percent_of_their_mean_size": 16.4}, "RPBE against r²SCAN": {"on_each_member's_sign": {"agree": 3, "disagree": 0}, "on_each_pair's_order": {"agree": 3, "disagree": 0}, "mean_difference": 0.13, "mean_absolute_difference_as_percent_of_the_mean_size": 14.9, "mean_absolute_difference_in_changes_between_members_as_percent_of_their_mean_size": 5.3}}}, {"quantity": "the activation energy of permeation: the highest saddle on the lowest endless chain, from the element's gas (or diamond, or α-boron), in eV", "methods_and_checks": ["Plane-wave PAW DFT in VASP 6.6.1, as means over periodic cells of 100 to 120 atoms that learned potentials quenched. The learned potential PET-MAD-S 1.6 mapped the guest's sites and hops. r²SCAN chose among them, and relaxed the lowest site and the highest saddle. PBEsol and RPBE are single points on those structures, scaled to their own volumes of the host, and may themselves prefer others. No value includes vibrations, and the search can miss a lower site or chain. Between the cells of one glass, the activation energy of diffusion has a standard deviation of about 15%. The solution energy's is 0.06 eV for H in alloys and 0.2 eV in nitrides and carbides (of a typical 0.4 eV), 0.2 to 0.3 eV for N, O and F (about 10%), 0.3 to 0.4 eV for B, C and Cl (35 to 50%), and 0.2, 0.45 and 0.7 eV for He, S and Ar (about 20%). Br's is 0.7 eV, as large as its typical value. A smaller difference between two hosts may be chance. This sort of case hasn't been checked against measurements. For H in metallic glasses, the same calculation mostly gave barriers that were too high, by 30 to 80%, and too low a D."], "members": [{"member": "amorphous Ta₇₅Si₂₅", "note": "Its record lists doubts.", "r²SCAN": 0.83, "PBEsol": 0.86, "RPBE": 0.8}, {"member": "amorphous Ta₅₀Si₂₀N₃₀", "note": "Its record lists doubts.", "r²SCAN": 2.16, "PBEsol": 2.09, "RPBE": 2.02}, {"member": "amorphous Ta₃₆Si₁₄N₅₀", "note": "Its record lists doubts.", "r²SCAN": 2.99, "PBEsol": 2.96, "RPBE": 2.82}], "agreement": {"margin": 0.05, "all methods": {"on_each_member's_sign": {"agree": 3, "disagree": 0}, "on_each_pair's_order": {"agree": 3, "disagree": 0}}, "PBEsol against r²SCAN": {"on_each_member's_sign": {"agree": 3, "disagree": 0}, "on_each_pair's_order": {"agree": 3, "disagree": 0}, "mean_difference": -0.0233, "mean_absolute_difference_as_percent_of_the_mean_size": 2.2, "mean_absolute_difference_in_changes_between_members_as_percent_of_their_mean_size": 4.6}, "RPBE against r²SCAN": {"on_each_member's_sign": {"agree": 3, "disagree": 0}, "on_each_pair's_order": {"agree": 3, "disagree": 0}, "mean_difference": -0.113, "mean_absolute_difference_as_percent_of_the_mean_size": 5.7, "mean_absolute_difference_in_changes_between_members_as_percent_of_their_mean_size": 6.5}}}, {"quantity": "the activation energy of diffusion: the highest saddle on the lowest endless chain, over the lowest site, in eV", "methods_and_checks": ["Plane-wave PAW DFT in VASP 6.6.1, as means over periodic cells of 100 to 120 atoms that learned potentials quenched. The learned potential PET-MAD-S 1.6 mapped the guest's sites and hops. r²SCAN chose among them, and relaxed the lowest site and the highest saddle. PBEsol and RPBE are single points on those structures, scaled to their own volumes of the host, and may themselves prefer others. No value includes vibrations, and the search can miss a lower site or chain. Between the cells of one glass, the activation energy of diffusion has a standard deviation of about 15%. The solution energy's is 0.06 eV for H in alloys and 0.2 eV in nitrides and carbides (of a typical 0.4 eV), 0.2 to 0.3 eV for N, O and F (about 10%), 0.3 to 0.4 eV for B, C and Cl (35 to 50%), and 0.2, 0.45 and 0.7 eV for He, S and Ar (about 20%). Br's is 0.7 eV, as large as its typical value. A smaller difference between two hosts may be chance. This sort of case hasn't been checked against measurements. For H in metallic glasses, the same calculation mostly gave barriers that were too high, by 30 to 80%, and too low a D."], "members": [{"member": "amorphous Ta₇₅Si₂₅", "note": "Its record lists doubts.", "r²SCAN": 2.62, "PBEsol": 2.58, "RPBE": 2.47}, {"member": "amorphous Ta₅₀Si₂₀N₃₀", "note": "Its record lists doubts.", "r²SCAN": 2.72, "PBEsol": 2.6, "RPBE": 2.48}, {"member": "amorphous Ta₃₆Si₁₄N₅₀", "note": "Its record lists doubts.", "r²SCAN": 3.26, "PBEsol": 2.93, "RPBE": 2.92}], "agreement": {"margin": 0.05, "all methods": {"on_each_member's_sign": {"agree": 3, "disagree": 0}, "on_each_pair's_order": {"agree": 2, "disagree": 0, "too_close_to_tell": 1}}, "PBEsol against r²SCAN": {"on_each_member's_sign": {"agree": 3, "disagree": 0}, "on_each_pair's_order": {"agree": 2, "disagree": 0, "too_close_to_tell": 1}, "mean_difference": -0.163, "mean_absolute_difference_as_percent_of_the_mean_size": 5.7, "mean_absolute_difference_in_changes_between_members_as_percent_of_their_mean_size": 45.3}, "RPBE against r²SCAN": {"on_each_member's_sign": {"agree": 3, "disagree": 0}, "on_each_pair's_order": {"agree": 2, "disagree": 0, "too_close_to_tell": 1}, "mean_difference": -0.243, "mean_absolute_difference_as_percent_of_the_mean_size": 8.5, "mean_absolute_difference_in_changes_between_members_as_percent_of_their_mean_size": 29.7}}}]}